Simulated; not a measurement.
{"formula": "Cs2CrCl4", "space_group": "I4/mmm", "property": "orbital make-up of the electronic states", "method": {"name": "r²SCAN+U+rVV10 (U = 1 eV on Cr), with Löwdin's projections of the states", "program": "our DFT code", "known_error": "In our tests on eleven compounds of Cr to Ni, VASP's U, which acts on other orbitals than our DFT code's, gave the d states 1 to 9 points more of the valence edge, in one made the lowest empty state another band's, and moved the d states' centre up by up to 0.4 eV and the anion's p down by up to 0.6 in the five where those were compared, while another choice of orbitals often changes a share by 10 to 60% of itself."}, "notes": ["Our DFT code projects the states on free atoms' orbitals, made orthogonal by Löwdin's method, and our own script averages over energy, so counts and shares are approximate.", "A shell's centre is the mean energy of the middle 80% of its filled states, over all its element's atoms, and its marks are the means around their 10% and 90% points. Its count includes its share of the bonds, so a formally empty shell has one too.", "Energies are from the Fermi level, and states are counted down to −17 eV. A shell may have gaps between its marks, so its centre is a mean and needn't be a level. Weight in a distant band can pull a mark far out, and the centre too.", "The U lowers the filled states of the shell that it acts on and raises the empty ones, so these figures depend on its size.", "Densities of states are of both spins, and are converged to about 5%, except beside narrow peaks and in dips. Those at the Fermi level are averaged over about 0.1 eV, so beside a steep edge they take in its tail.", "The empty d shell of Cs isn't projected on, though those of Ca, Sr and Ba are. So the other atoms' figures take in part of that weight, and can read up to about a fifth higher than they would beside one of those three.", "The rest of the states lies in shells that aren't named, such as most elements' outer s, or in no orbital, as between the atoms. Most metals' empty p shells aren't projected on, so their neighbours' counts and shares take in part of that weight.", "These states are calculated without spin–orbit coupling, which would split Cs 5p.", "The remaining notes are on the crystal's structure and ground state.", "A real form can lie above another if it is made at high pressure or temperature. DFT can also misrank two forms, as r²SCAN puts rutile above anatase, and hcp Co above bcc.", "r²SCAN+U+rVV10 can choose the wrong magnetic order, or give one to a crystal that really has none."], "caution": "The crystal's structure or ground state is in some doubt; see the notes after the results.", "structure": {"cell": {"a": 5.114, "c": 16.462}, "sites": [["Cs", "4e", 0, 0, 0.3576], ["Cr", "2a", 0, 0, 0], ["Cl", "4c", 0, 0.5, 0], ["Cl", "4e", 0, 0, 0.1474]], "relaxed_in": "r²SCAN+U+rVV10 (U = 1 eV on Cr)", "starting_structure": "a calculated one from the Materials Project"}, "values": {"filled_shells": {"Cs 5p": {"electrons_per_atom": 6.0, "centre_eV": -9.2, "lower_mark_eV": -9.4, "upper_mark_eV": -8.8}, "Cr 3d": {"electrons_per_atom": 4.6, "centre_eV": -2.91, "lower_mark_eV": -5.5, "upper_mark_eV": -1.2}, "Cl 3p": {"electrons_per_atom": 5.7, "centre_eV": -4.42, "lower_mark_eV": -5.8, "upper_mark_eV": -3.4}}, "states_at_the_fermi_level_per_eV_per_atom": 0.098, "mean_states_per_eV_per_atom_in_ranges_from_the_fermi_level": {"−1.5 to 0 eV": 0.083, "−0.3 to 0 eV": 0.088, "0 to 0.3 eV": 0.11, "0 to 1.5 eV": 0.095}, "shares_at_the_fermi_level_percent": {"Cr 3d": 70, "Cl 3p": 21, "the rest": 9}, "states_at_the_fermi_level_per_eV_per_atom_of_its_element": {"Cr 3d": 0.48, "Cl 3p": 0.036}}, "ground_state": {"method": "r²SCAN+U+rVV10", "program": "our DFT code", "energy_above_hull_meV_per_atom": 15, "magnetic_order": "ferromagnetic", "kind_of_order_is_decided_in_this_method": false}, "notes_on_the_results": {"notes": ["Within 1.5 eV of the Fermi level the density of states, per eV and atom and averaged over about 0.1 eV, is highest (0.31) at +0.70 eV. It stays above half of that from +0.53 to +0.83 eV. Within 1.5 eV of the Fermi level it is lowest (0.000) at the upper end of that range.", "The remaining notes are on the crystal's structure and ground state.", "The crystal lies 15 meV per atom above another structure of this formula, one built by analogy with a form of Rb₂CrCl₄, in space group Cmce.", "The magnetic order is undecided, since the lowest states are too close to rank with confidence.", "The Cr ions lie on a symmetry axis and, by a rough count from the net moment, may have their d level partly filled, and no run started from a Jahn–Teller distortion that alternates from ion to ion. So r²SCAN+U+rVV10 could have missed a gap that needs such a distortion, or an order of the orbitals or charges.", "The electrons with a U may settle in several states, and this is the lowest that a search found in this cell.", "The crystal comes out as a metal with its U, which suits insulators: a U favours moments, and an order of charges or orbitals that would open a gap can be missed."]}, "run_times": {"this_property": ["Our DFT code, r²SCAN+U+rVV10 single point with density of states (7 atoms, 7×7×7 k-mesh, 14×14×14 k-mesh for the density of states, spin-polarised): 34 s on 16 vCPUs (AMD EPYC)."]}}